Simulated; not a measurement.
{"formula": "K3AuSn4", "space_group": "Pmmn", "property": "infrared spectrum", "method": {"name": "r²SCAN, from the harmonic vibrations at Γ and the Born charges", "program": "dft", "known_error": "In our tests of r²SCAN on 200 measured infrared and Raman lines of 41 crystals, half of the frequencies were within 1.6% and nine in ten within 7%, soft ones worst, but no intensity was compared with a measurement."}, "notes": ["By symmetry, the optical modes are 8Ag + 3B1g + 6B2g + 7B3g, seen in Raman spectra alone; 7B1u + 6B2u + 5B3u, seen in infrared spectra alone; and 3Au, seen in neither.", "The lines are at their harmonic, transverse frequencies. Stability away from Γ wasn't calculated. Intensities are areas, averaged over directions and for a mole of the formula as it's written. A relative one has the largest as 100, and is null where symmetry forbids the line. Brackets give the direction of the field that is absorbed. Only the main shares of the kinetic energy are given.", "The values leave out spin–orbit coupling.", "The remaining notes are on the crystal's structure and ground state.", "In an intermetallic compound, boride, carbide or silicide of a transition metal, the gap in r²SCAN can be too wide as well as too narrow."], "values": {"infrared_active_lines": 18, "strongest_line_cm-1": 87, "its_intensity_km_per_mol": 137, "total_intensity_km_per_mol": 464, "highest_polar_longitudinal_frequency_cm-1": 182, "lines": [{"frequency_cm-1": 22, "symmetry": "B2g", "relative_intensity": null, "raman_active": true, "kinetic_energy": "Sn 53%, Au 40%"}, {"frequency_cm-1": 25, "symmetry": "Ag", "relative_intensity": null, "raman_active": true, "kinetic_energy": "Sn 64%, Au 31%"}, {"frequency_cm-1": 32, "symmetry": "Au", "relative_intensity": null, "raman_active": false, "kinetic_energy": "Sn 99%"}, {"frequency_cm-1": 34, "symmetry": "B3g", "relative_intensity": null, "raman_active": true, "kinetic_energy": "K 46%, Sn 30%, Au 24%"}, {"frequency_cm-1": 35, "symmetry": "B1g", "relative_intensity": null, "raman_active": true, "kinetic_energy": "Sn 100%"}, {"frequency_cm-1": 42, "symmetry": "B3u (∥ a)", "relative_intensity": 4, "raman_active": false, "kinetic_energy": "Au 55%, Sn 41%"}, {"frequency_cm-1": 43, "symmetry": "B2u (∥ b)", "relative_intensity": 30, "raman_active": false, "kinetic_energy": "K 94%"}, {"frequency_cm-1": 43, "symmetry": "B2g", "relative_intensity": null, "raman_active": true, "kinetic_energy": "Sn 59%, Au 39%"}, {"frequency_cm-1": 46, "symmetry": "B3g", "relative_intensity": null, "raman_active": true, "kinetic_energy": "K 55%, Au 30%"}, {"frequency_cm-1": 56, "symmetry": "B3g", "relative_intensity": null, "raman_active": true, "kinetic_energy": "Sn 74%, Au 22%"}, {"frequency_cm-1": 58, "symmetry": "B2u (∥ b)", "relative_intensity": 0, "raman_active": false, "kinetic_energy": "Sn 51%, Au 48%"}, {"frequency_cm-1": 65, "symmetry": "Au", "relative_intensity": null, "raman_active": false, "kinetic_energy": "K 98%"}, {"frequency_cm-1": 65, "symmetry": "B3u (∥ a)", "relative_intensity": 10, "raman_active": false, "kinetic_energy": "K 80%, Sn 18%"}, {"frequency_cm-1": 76, "symmetry": "B2u (∥ b)", "relative_intensity": 3, "raman_active": false, "kinetic_energy": "K 67%, Sn 25%"}, {"frequency_cm-1": 81, "symmetry": "B1u (∥ c)", "relative_intensity": 21, "raman_active": false, "kinetic_energy": "K 63%, Au 30%"}, {"frequency_cm-1": 82, "symmetry": "Ag", "relative_intensity": null, "raman_active": true, "kinetic_energy": "K 92%"}, {"frequency_cm-1": 83, "symmetry": "B2g", "relative_intensity": null, "raman_active": true, "kinetic_energy": "K 70%, Sn 29%"}, {"frequency_cm-1": 84, "symmetry": "B3g", "relative_intensity": null, "raman_active": true, "kinetic_energy": "K 57%, Sn 38%"}, {"frequency_cm-1": 84, "symmetry": "B1g", "relative_intensity": null, "raman_active": true, "kinetic_energy": "K 77%, Sn 23%"}, {"frequency_cm-1": 87, "symmetry": "B3u (∥ a)", "relative_intensity": 100, "raman_active": false, "kinetic_energy": "K 63%, Sn 35%"}, {"frequency_cm-1": 88, "symmetry": "Ag", "relative_intensity": null, "raman_active": true, "kinetic_energy": "K 43%, Sn 30%, Au 27%"}, {"frequency_cm-1": 91, "symmetry": "B1u (∥ c)", "relative_intensity": 2, "raman_active": false, "kinetic_energy": "K 87%"}, {"frequency_cm-1": 92, "symmetry": "B2g", "relative_intensity": null, "raman_active": true, "kinetic_energy": "Sn 49%, K 36%, Au 15%"}, {"frequency_cm-1": 95, "symmetry": "B3u (∥ a)", "relative_intensity": 5, "raman_active": false, "kinetic_energy": "Sn 46%, K 37%, Au 17%"}, {"frequency_cm-1": 99, "symmetry": "B2g", "relative_intensity": null, "raman_active": true, "kinetic_energy": "K 85%"}, {"frequency_cm-1": 100, "symmetry": "B1u (∥ c)", "relative_intensity": 78, "raman_active": false, "kinetic_energy": "Sn 56%, K 29%"}, {"frequency_cm-1": 100, "symmetry": "B2u (∥ b)", "relative_intensity": 10, "raman_active": false, "kinetic_energy": "Sn 55%, K 34%"}, {"frequency_cm-1": 101, "symmetry": "B3g", "relative_intensity": null, "raman_active": true, "kinetic_energy": "Sn 51%, K 38%"}, {"frequency_cm-1": 106, "symmetry": "Ag", "relative_intensity": null, "raman_active": true, "kinetic_energy": "K 60%, Sn 35%"}, {"frequency_cm-1": 111, "symmetry": "Ag", "relative_intensity": null, "raman_active": true, "kinetic_energy": "K 71%, Sn 20%"}, {"frequency_cm-1": 116, "symmetry": "Au", "relative_intensity": null, "raman_active": false, "kinetic_energy": "Sn 98%"}, {"frequency_cm-1": 119, "symmetry": "B3g", "relative_intensity": null, "raman_active": true, "kinetic_energy": "K 90%"}, {"frequency_cm-1": 124, "symmetry": "B1g", "relative_intensity": null, "raman_active": true, "kinetic_energy": "Sn 77%, K 23%"}, {"frequency_cm-1": 126, "symmetry": "B2u (∥ b)", "relative_intensity": 62, "raman_active": false, "kinetic_energy": "K 80%"}, {"frequency_cm-1": 133, "symmetry": "B1u (∥ c)", "relative_intensity": 1, "raman_active": false, "kinetic_energy": "K 91%"}, {"frequency_cm-1": 137, "symmetry": "B1u (∥ c)", "relative_intensity": 0, "raman_active": false, "kinetic_energy": "Sn 89%"}, {"frequency_cm-1": 140, "symmetry": "B3u (∥ a)", "relative_intensity": 0, "raman_active": false, "kinetic_energy": "Sn 100%"}, {"frequency_cm-1": 140, "symmetry": "B2g", "relative_intensity": null, "raman_active": true, "kinetic_energy": "Sn 100%"}, {"frequency_cm-1": 143, "symmetry": "Ag", "relative_intensity": null, "raman_active": true, "kinetic_energy": "Sn 80%, K 20%"}, {"frequency_cm-1": 146, "symmetry": "B2u (∥ b)", "relative_intensity": 5, "raman_active": false, "kinetic_energy": "Sn 90%"}, {"frequency_cm-1": 146, "symmetry": "B3g", "relative_intensity": null, "raman_active": true, "kinetic_energy": "Sn 90%"}, {"frequency_cm-1": 150, "symmetry": "B1u (∥ c)", "relative_intensity": 5, "raman_active": false, "kinetic_energy": "Sn 71%, Au 27%"}, {"frequency_cm-1": 151, "symmetry": "Ag", "relative_intensity": null, "raman_active": true, "kinetic_energy": "Sn 66%, Au 27%"}, {"frequency_cm-1": 180, "symmetry": "Ag", "relative_intensity": null, "raman_active": true, "kinetic_energy": "Sn 99%"}, {"frequency_cm-1": 182, "symmetry": "B1u (∥ c)", "relative_intensity": 3, "raman_active": false, "kinetic_energy": "Sn 97%"}]}, "structure": {"origin_choice": 2, "cell": {"a": 6.995, "b": 12.625, "c": 6.582}, "sites": [["K", "2a", 0.25, 0.25, 0.0616], ["K", "4e", 0.25, 0.005, 0.6698], ["Au", "2b", 0.25, 0.75, 0.8142], ["Sn", "4e", 0.25, 0.6268, 0.1665], ["Sn", "4f", 0.5257, 0.25, 0.5391]], "relaxed_in": "r²SCAN", "starting_structure": "a calculated one from the Materials Project"}, "ground_state": {"method": "r²SCAN", "program": "dft", "energy_above_hull_meV_per_atom": 0, "magnetic_order": "none"}, "notes_on_the_results": {"notes": ["The Born charges, as means over directions and each element's atoms, are 1.20 for K, −0.08 for Au and −0.88 for Sn. A line's dipole needn't follow from the mean Born charges, since their principal values run from 0.81 to 1.84 for K, from −0.86 to 1.30 for Au and from −1.39 to −0.37 for Sn."]}, "run_times": {"this_property": ["r²SCAN DFPT Γ-point phonons, permittivity and Born charges with their ground state (16 atoms, 64 k-points, 240-point k-mesh for the field's response in a reduced basis): 30 min on 16 vCPUs (AMD EPYC).", "r²SCAN DFPT permittivity and Born charges with their ground state (16 atoms, 280 k-points, further k-points of its own for the field's response): 9.1 min on 16 vCPUs (AMD EPYC).", "Together these used 10 vCPU-hours."]}}